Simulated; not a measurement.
{"formula": "NdB6", "space_group": "Pm-3m", "property": "the elastic constants, and the bulk, shear and Young's moduli", "method": {"name": "small strains, starting from the crystal as relaxed in PBEsol", "program": "our DFT code", "run_in": "PBEsol", "as_run": ["Our DFT code strained the relaxed crystal, in PBEsol."], "in_general": "The cell is strained slightly along each independent direction, its atoms are relaxed, and the elastic constants are read from the stresses, in the ground state's own method and magnetic order. The moduli are Hill's means for a dense polycrystal at 0 K. They say how a perfect crystal gives at first, and nothing of when it yields or breaks. Our DFT code, VASP or ABINIT gives the forces and stresses, and our own scripts fit the constants to them. Outside our DFT code they also relax the atoms, and they correct VASP's stress for its cutoff.", "caveats": ["Our PAW files hold the 4f electrons of Nd in the core, as those of a trivalent ion, so its 4f moments and levels are left out unless a method treats that shell by name."]}, "notes": ["Our DFT code strained the relaxed crystal, in PBEsol."], "caution": "Some of these results are doubtful; see the notes after them.", "structure": {"cell": {"a": 4.111}, "sites": [["Nd", "1a", 0, 0, 0], ["B", "6f", 0.1995, 0.5, 0.5]], "relaxed_in": "PBEsol", "starting_structure": "a measured one from the Crystallography Open Database"}, "values": {"bulk_modulus_in_GPa": 181, "shear_modulus_in_GPa": 111, "Young's_modulus_in_GPa": 277}, "notes_on_the_results": {"notes": ["Elastic constants in GPa (atoms relaxed under strains of about 2%): C₁₁ = 479, C₁₂ = 32.3, C₄₄ = 66.9.", "A polycrystal, by Hill's mean: bulk modulus 181 GPa, shear modulus 111 GPa, Young's modulus 277 GPa, Poisson's ratio 0.25. The crystal is so anisotropic that the mean is only a rough guide, since Reuss's and Voigt's bounds put the shear modulus between 93.0 and 130 GPa."]}, "run_times": {"this_calculation": ["Our DFT code, PBEsol relaxation in a fixed cell for the elastic constants, 2 runs (7 atoms, 17×17×17 k-mesh, 5 steps): 11 s each on 16 vCPUs (AMD EPYC)."]}}